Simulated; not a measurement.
{"material": "amorphous Ga₀.₇Mg₀.₃O₁.₁₆N₀.₁₃ on Si", "family": "amorphous insulators on silicon, germanium and other cubic channels", "design": {"channel": "Si", "host": "Ga", "guest": "Mg", "share": 0.3, "nitrogen": 0.1}, "what": "one cell of amorphous Ga₀.₇Mg₀.₃O₁.₁₆N₀.₁₃", "formula": "Ga39Mg17N7O65", "method": "Quenched from the melt with the learned potential PET-MAD, which also gave the vibrations, and relaxed with its cell in r²SCAN (our DFT code). The gap with vibrations is from one snapshot, so its difference from the gap at rest is noisy. A gap is at Γ. It passes over one filled level for every 20 anions, and up to as many empty ones that are spread over fewer than ten atoms. The optical permittivity is from r²SCAN in VASP.", "check_against_measurements": {"summary": "This method failed its check, against internal photoemission from one group on 12 channels and photoemission from seven groups on silicon. Between channels, a change in the insulator's conduction edge over the channel's valence edge was 0.68 eV off (root mean square), where 0.5 was allowed and predicting no change gives 0.70. A change of insulator was 0.69 eV off for electrons, against 0.64, and 0.87 for holes, against 0.92. Without silica, both were about twice as far off as predicting no change. Against internal photoemission, the conduction edges of insulators other than silica lay 0.5 eV too low on silicon, on average, and 0.5 eV too high on germanium. Barriers for holes were 0.7 eV too high on average, and Al₂O₃'s and HfO₂'s on silicon 0.9 to 2.3 eV too high. Nine of the alloy channels weren't compared, SiGe among them. The channel's gap, which the barrier for electrons subtracts, is unchecked, as are the density, the permittivity and the bonds.", "properties": {}}, "caveats": ["By our own rule, a cell is partly crystallised if its cations' strongest Bragg peak is over half a perfect crystal's. Glassy ones have 0.15 to 0.4 of it, and some lie between.", "The hybrid's gaps of these glasses can miss those of real films by about 2 eV either way. Silica's is 9.9 eV against a measured 8.9 (Afanas'ev and Stesmans, 2000)."], "quench_ps": 13.8, "partly_crystallised": false, "density_g_cm3": 4.339, "optical_permittivity_zz": 3.354, "gap_ev": {"r2scan": 2.259, "hse06": 3.235, "dielectric_dependent_pbe0": 4.393, "dielectric_dependent_pbe0_with_vibrations": 4.399}, "cations": {"Ga": {"anions_around": 4.103, "median_bond_angstrom": 1.869}, "Mg": {"anions_around": 4.706, "median_bond_angstrom": 2.053}}, "largest_force_left_ev_angstrom": 0.042, "structure_from_learned_potential": {"lattice_angstrom": [[11.806, 0.0, 0.0], [0.0, 11.806, 0.0], [0.0, 0.0, 11.806]], "sites_fractional": [["Mg", 0.5259, 0.0919, 0.0024], ["O", 0.7469, 0.4677, 0.6623], ["O", 0.4366, 0.1349, 0.2056], ["Ga", 0.0317, 0.5395, 0.6322], ["O", 0.0507, 0.4574, 0.2972], ["Ga", 0.387, 0.9848, 0.1794], ["O", 0.1729, 0.798, 0.6953], ["Mg", 0.0023, 0.2561, 0.6017], ["N", 0.7822, 0.5672, 0.1274], ["O", 0.2215, 0.4677, 0.86], ["O", 0.7309, 0.193, 0.3307], ["N", 0.0671, 0.3739, 0.0599], ["O", 0.5537, 0.3463, 0.8043], ["O", 0.3451, 0.1867, 0.4438], ["O", 0.2093, 0.8033, 0.9619], ["O", 0.7768, 0.8286, 0.0404], ["O", 0.7851, 0.7168, 0.5427], ["Ga", 0.869, 0.7522, 0.6673], ["Mg", 0.1599, 0.3669, 0.7429], ["Ga", 0.1169, 0.0973, 0.2109], ["Ga", 0.1657, 0.4802, 0.9994], ["Ga", 0.4669, 0.6063, 0.9553], ["O", 0.1117, 0.014, 0.836], ["Mg", 0.2841, 0.5208, 0.2591], ["Ga", 0.305, 0.3048, 0.5468], ["Ga", 0.4849, 0.8955, 0.4038], ["Mg", 0.5264, 0.4215, 0.4349], ["Mg", 0.2473, 0.0596, 0.9473], ["Ga", 0.0813, 0.3311, 0.2145], ["O", 0.9454, 0.1139, 0.6671], ["Mg", 0.7079, 0.0976, 0.7748], ["Ga", 0.4121, 0.284, 0.7948], ["Ga", 0.8557, 0.0065, 0.5841], ["Ga", 0.1355, 0.8609, 0.833], ["O", 0.4193, 0.8527, 0.2653], ["O", 0.1707, 0.2575, 0.609], ["Mg", 0.187, 0.1264, 0.7216], ["O", 0.1036, 0.817, 0.4374], ["Ga", 0.8395, 0.2059, 0.222], ["O", 0.789, 0.457, 0.3887], ["O", 0.9245, 0.1834, 0.9569], ["O", 0.243, 0.9921, 0.2528], ["Ga", 0.7676, 0.717, 0.167], ["O", 0.0286, 0.9777, 0.2588], ["Ga", 0.8409, 0.8665, 0.904], ["Mg", 0.5871, 0.1104, 0.5333], ["N", 0.6624, 0.2014, 0.0234], ["Mg", 0.8521, 0.4164, 0.772], ["Ga", 0.2851, 0.5579, 0.5079], ["Ga", 0.3434, 0.2313, 0.2843], ["O", 0.1899, 0.2293, 0.2699], ["N", 0.3307, 0.1586, 0.8311], ["O", 0.1132, 0.7475, 0.216], ["Mg", 0.8717, 0.954, 0.2752], ["Ga", 0.6138, 0.7621, 0.8036], ["Ga", 0.108, 0.8827, 0.5778], ["O", 0.9879, 0.8151, 0.8914], ["Ga", 0.7459, 0.8181, 0.4309], ["Ga", 0.9728, 0.1053, 0.8233], ["O", 0.5895, 0.5547, 0.5019], ["O", 0.7853, 0.4347, 0.9291], ["O", 0.8105, 0.0618, 0.1598], ["O", 0.2246, 0.607, 0.3811], ["O", 0.6132, 0.747, 0.1616], ["Ga", 0.9963, 0.6605, 0.8676], ["O", 0.9917, 0.2029, 0.232], ["O", 0.3847, 0.6707, 0.8403], ["O", 0.5737, 0.9885, 0.1268], ["Mg", 0.905, 0.4504, 0.0606], ["Ga", 0.1619, 0.7044, 0.0767], ["Ga", 0.7357, 0.4558, 0.2379], ["Mg", 0.0748, 0.6589, 0.3704], ["O", 0.6206, 0.6349, 0.8935], ["O", 0.4109, 0.7244, 0.0538], ["O", 0.3595, 0.3732, 0.2212], ["O", 0.3705, 0.9764, 0.0231], ["Ga", 0.6518, 0.3466, 0.6712], ["O", 0.4429, 0.088, 0.6226], ["O", 0.3686, 0.8933, 0.5077], ["Ga", 0.5322, 0.6829, 0.552], ["O", 0.3786, 0.6481, 0.5936], ["Ga", 0.3285, 0.0447, 0.5225], ["O", 0.5557, 0.0293, 0.3925], ["O", 0.2379, 0.5694, 0.1036], ["Ga", 0.7929, 0.1156, 0.0129], ["O", 0.7134, 0.0453, 0.6229], ["O", 0.5379, 0.7807, 0.6728], ["O", 0.3467, 0.9117, 0.8002], ["Mg", 0.6062, 0.1018, 0.2507], ["N", 0.9428, 0.6256, 0.7312], ["Ga", 0.682, 0.5373, 0.0007], ["O", 0.5487, 0.8502, 0.9176], ["O", 0.5956, 0.4027, 0.2771], ["Ga", 0.6186, 0.8622, 0.0555], ["O", 0.3566, 0.4232, 0.4607], ["O", 0.186, 0.0204, 0.5866], ["Ga", 0.4879, 0.4494, 0.1742], ["Mg", 0.3567, 0.8019, 0.6691], ["O", 0.3494, 0.3761, 0.6883], ["N", 0.6153, 0.2883, 0.5289], ["O", 0.0908, 0.229, 0.8269], ["O", 0.7674, 0.8012, 0.7823], ["O", 0.8177, 0.7929, 0.2899], ["O", 0.9519, 0.8842, 0.632], ["O", 0.8275, 0.0189, 0.8759], ["O", 0.4407, 0.5809, 0.2579], ["Ga", 0.7503, 0.2939, 0.4474], ["Ga", 0.6743, 0.3081, 0.9112], ["O", 0.8327, 0.3519, 0.1732], ["Ga", 0.9468, 0.4342, 0.407], ["Ga", 0.0704, 0.2368, 0.9847], ["O", 0.564, 0.0718, 0.8425], ["Ga", 0.1413, 0.8788, 0.2976], ["O", 0.9975, 0.3974, 0.6928], ["N", 0.5327, 0.48, 0.0275], ["O", 0.59, 0.7843, 0.4348], ["Mg", 0.3159, 0.5507, 0.7448], ["O", 0.9093, 0.2963, 0.4728], ["O", 0.0454, 0.6052, 0.9983], ["Mg", 0.7507, 0.5546, 0.5263], ["O", 0.147, 0.1225, 0.0578], ["Ga", 0.3785, 0.8298, 0.9362], ["Ga", 0.432, 0.0437, 0.7728], ["O", 0.7533, 0.263, 0.7745], ["O", 0.8252, 0.9545, 0.4381], ["Ga", 0.4651, 0.718, 0.2008], ["O", 0.187, 0.525, 0.6304], ["O", 0.9785, 0.5657, 0.4871]]}, "structure_after_r2scan": {"lattice_angstrom": [[11.64, -0.115, 0.401], [-0.115, 12.134, 0.258], [0.401, 0.258, 11.593]], "sites_fractional": [["Mg", 0.5143, 0.0948, 0.006], ["O", 0.7412, 0.4654, 0.6657], ["O", 0.4366, 0.134, 0.1916], ["Ga", 0.0289, 0.5384, 0.6316], ["O", 0.0791, 0.435, 0.3009], ["Ga", 0.3911, 0.9833, 0.1844], ["O", 0.175, 0.8046, 0.6972], ["Mg", 0.0026, 0.2575, 0.6053], ["N", 0.7856, 0.5684, 0.1204], ["O", 0.2609, 0.4188, 0.8664], ["O", 0.7211, 0.1961, 0.3544], ["N", 0.0634, 0.3711, 0.0537], ["O", 0.5372, 0.3489, 0.8245], ["O", 0.3532, 0.1894, 0.4367], ["O", 0.2132, 0.8187, 0.9648], ["O", 0.7749, 0.8307, 0.04], ["O", 0.7893, 0.7168, 0.5446], ["Ga", 0.8752, 0.7559, 0.6634], ["Mg", 0.1603, 0.3673, 0.7341], ["Ga", 0.1147, 0.0919, 0.2087], ["Ga", 0.1801, 0.472, 0.9958], ["Ga", 0.4602, 0.6058, 0.9594], ["O", 0.1081, 0.0176, 0.8382], ["Mg", 0.2603, 0.5008, 0.276], ["Ga", 0.3174, 0.3034, 0.5398], ["Ga", 0.4867, 0.8927, 0.4021], ["Mg", 0.5307, 0.4292, 0.4473], ["Mg", 0.2422, 0.0593, 0.9473], ["Ga", 0.0825, 0.3167, 0.2094], ["O", 0.9422, 0.1132, 0.6681], ["Mg", 0.7103, 0.1038, 0.7682], ["Ga", 0.3824, 0.3036, 0.8147], ["Ga", 0.8591, 0.0067, 0.5782], ["Ga", 0.1431, 0.8716, 0.835], ["O", 0.4134, 0.8484, 0.271], ["O", 0.1736, 0.2629, 0.6029], ["Mg", 0.1889, 0.1304, 0.7163], ["O", 0.1053, 0.8238, 0.4349], ["Ga", 0.8331, 0.2043, 0.2371], ["O", 0.7979, 0.4597, 0.3865], ["O", 0.918, 0.1826, 0.9607], ["O", 0.2421, 0.9939, 0.2557], ["Ga", 0.7611, 0.7131, 0.1633], ["O", 0.0275, 0.9635, 0.2322], ["Ga", 0.8456, 0.8695, 0.898], ["Mg", 0.5993, 0.1185, 0.5112], ["N", 0.6495, 0.1981, 0.04], ["Mg", 0.8412, 0.4073, 0.7731], ["Ga", 0.2896, 0.5571, 0.5123], ["Ga", 0.344, 0.2265, 0.276], ["O", 0.1893, 0.2165, 0.2619], ["N", 0.3254, 0.1609, 0.8257], ["O", 0.1339, 0.7404, 0.213], ["Mg", 0.8672, 0.9497, 0.2631], ["Ga", 0.6164, 0.7664, 0.8022], ["Ga", 0.1177, 0.8893, 0.574], ["O", 0.9908, 0.8125, 0.889], ["Ga", 0.7502, 0.8156, 0.4311], ["Ga", 0.9697, 0.1043, 0.8257], ["O", 0.5993, 0.5605, 0.5017], ["O", 0.7743, 0.4284, 0.9339], ["O", 0.7909, 0.0682, 0.1739], ["O", 0.2132, 0.601, 0.3952], ["O", 0.6019, 0.737, 0.1568], ["Ga", 0.0203, 0.6688, 0.8511], ["O", 0.9858, 0.1926, 0.2411], ["O", 0.3739, 0.6501, 0.8453], ["O", 0.5665, 0.9811, 0.1246], ["Mg", 0.897, 0.4362, 0.0523], ["Ga", 0.2033, 0.696, 0.0726], ["Ga", 0.7375, 0.458, 0.2399], ["Mg", 0.0776, 0.6737, 0.3788], ["O", 0.6213, 0.6395, 0.8917], ["O", 0.3837, 0.7279, 0.0615], ["O", 0.3528, 0.3695, 0.2227], ["O", 0.3674, 0.9841, 0.0257], ["Ga", 0.6364, 0.3494, 0.6834], ["O", 0.4529, 0.0872, 0.612], ["O", 0.3676, 0.8948, 0.514], ["Ga", 0.5378, 0.6815, 0.5549], ["O", 0.3806, 0.6466, 0.5945], ["Ga", 0.3402, 0.0461, 0.5182], ["O", 0.549, 0.0293, 0.3806], ["O", 0.2443, 0.5503, 0.1066], ["Ga", 0.7815, 0.1166, 0.0185], ["O", 0.7178, 0.0576, 0.6127], ["O", 0.5381, 0.7756, 0.6749], ["O", 0.3515, 0.9188, 0.7978], ["Mg", 0.6083, 0.105, 0.2312], ["N", 0.9463, 0.6328, 0.7273], ["Ga", 0.6803, 0.5409, 0.9994], ["O", 0.5451, 0.8465, 0.9202], ["O", 0.5916, 0.4135, 0.2849], ["Ga", 0.6159, 0.86, 0.056], ["O", 0.357, 0.4302, 0.4527], ["O", 0.1894, 0.0267, 0.5829], ["Ga", 0.4802, 0.4586, 0.188], ["Mg", 0.3588, 0.8029, 0.6726], ["O", 0.3633, 0.3751, 0.6729], ["N", 0.6082, 0.2967, 0.54], ["O", 0.0855, 0.2289, 0.818], ["O", 0.7705, 0.8132, 0.7773], ["O", 0.8126, 0.7901, 0.2815], ["O", 0.956, 0.8902, 0.6267], ["O", 0.8232, 0.0202, 0.8817], ["O", 0.4212, 0.58, 0.2685], ["Ga", 0.7511, 0.3041, 0.4589], ["Ga", 0.6567, 0.3071, 0.9242], ["O", 0.8287, 0.3473, 0.1806], ["Ga", 0.9569, 0.4347, 0.4052], ["Ga", 0.0658, 0.2387, 0.978], ["O", 0.563, 0.0733, 0.8449], ["Ga", 0.1421, 0.8746, 0.2823], ["O", 0.9938, 0.3973, 0.695], ["N", 0.5284, 0.4884, 0.0362], ["O", 0.592, 0.7872, 0.4346], ["Mg", 0.3304, 0.5386, 0.7421], ["O", 0.9103, 0.3016, 0.4792], ["O", 0.0978, 0.6061, 0.9612], ["Mg", 0.7618, 0.5566, 0.5274], ["O", 0.1411, 0.1292, 0.0528], ["Ga", 0.3788, 0.8505, 0.9434], ["Ga", 0.4348, 0.0584, 0.768], ["O", 0.7407, 0.2648, 0.7825], ["O", 0.8292, 0.9492, 0.4336], ["Ga", 0.4483, 0.7149, 0.2074], ["O", 0.1867, 0.5228, 0.6468], ["O", 0.975, 0.5629, 0.4848]]}, "run_times": ["r²SCAN and HSE06 on the channel's crystal in our DFT code (8 atoms): 26 s on 16 vCPUs (Intel Xeon).", "melt, quench and vibrations of the glass with PET-MAD, 6 runs (128 atoms): 2,929 to 4,520 s each on 4 vCPUs (AMD EPYC).", "r²SCAN relaxation of the glass in our DFT code, 6 runs (128 atoms): 107 to 373 s each on 16 vCPUs (AMD EPYC, Intel Xeon).", "levels of the glass in our DFT code, once with HSE06 and twice with dielectric-dependent PBE0, 6 runs (128 atoms): 424 to 734 s each on 16 vCPUs (AMD EPYC, Intel Xeon).", "melt and quench of the insulator on the channel with PET-MAD, 10 runs (247 atoms): 825 to 1,395 s each on 16 vCPUs (AMD EPYC, Intel Xeon).", "r²SCAN relaxation of the stack in our DFT code, 10 runs (247 atoms): 130 to 752 s each on 16 vCPUs (AMD EPYC, Intel Xeon)."]}